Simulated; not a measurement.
{"formula": "BaCuTe2O7", "space_group": "Ama2", "property": "band gap and magnetic moments under pressure", "method": {"name": "r²SCAN, from cells of slightly less and more volume with the shape and atoms relaxed, at 0 K", "program": "dft", "known_error": "In our tests of r²SCAN on nine mostly stiff crystals without moments, the gap's dE/d ln V was on average 1.0 eV from the measured one and its dE/dP 7 meV per GPa, though a soft crystal's error per GPa can be many times that, and those tests say nothing of a magnet's slopes."}, "notes": ["The slopes leave out spin–orbit coupling, which can change them.", "The remaining notes are on the crystal's structure and ground state.", "r²SCAN can choose the wrong magnetic order, or give one to a crystal that really has none."], "caution": "Some of these results are doubtful; see the notes after them.", "structure": {"cell": {"a": 5.492, "b": 15.6, "c": 7.226}, "sites": [["Ba", "4b", 0.25, 0.2094, 0], ["Cu", "4b", 0.25, 0.1317, 0.4908], ["Te", "4b", 0.25, 0.4224, 0.7407], ["Te", "4b", 0.25, 0.4289, 0.2448], ["O", "4a", 0, 0, 0.1331], ["O", "4b", 0.25, 0.3665, 0.4991], ["O", "4b", 0.25, 0.4811, 0.9738], ["O", "8c", 0.0023, 0.3435, 0.8109], ["O", "8c", 0.0073, 0.1449, 0.6879]], "relaxed_in": "r²SCAN", "starting_structure": "a measured one from the Crystallography Open Database"}, "values": {"gap_slope_with_pressure_meV_per_GPa": 11.4, "gap_slope_with_log_volume_eV": -0.91, "least_direct_gap_slope_with_log_volume_eV": -1.11, "log_moment_slope_with_log_volume": 0.0, "hydrostatic_bulk_modulus_GPa": 79.5}, "ground_state": {"method": "r²SCAN", "program": "dft", "energy_above_hull_meV_per_atom": 0, "band_gap_eV": 1.68, "band_gap_with_spin_orbit_eV": 1.67, "magnetic_order": "antiferromagnetic"}, "notes_on_the_results": {"notes": ["With 2% less and more volume (steps of 0.02 in ln V), and the shape and atoms relaxed, in the same magnetic order, the pressure changes by +1.66 and −1.52 GPa, which is a bulk modulus of 79.5 GPa. Each 1% of volume changes a by 0.10%, b by 0.69% and c by 0.20%.", "The r²SCAN gap changes by +17 meV when squeezed and by −20 meV when stretched, so dE/d ln V is −0.91 eV and dE/dP is 11.4 meV per GPa.", "The least direct gap changes by +21 meV when squeezed and by −23 meV when stretched, so its dE/d ln V is −1.11 eV and its dE/dP is 13.9 meV per GPa.", "The integral of the spin density's size, which is 0.10 μB per atom, changes by −0.02% when squeezed and by −0.01% when stretched, so d ln m/d ln V is 0.00.", "A slope of under 1 eV in the volume is within the method's error, so even its sign is unsure.", "The remaining notes are on the crystal's structure and ground state.", "Without a U, the gap in r²SCAN of a compound with moments on an open d shell can be several times too narrow."]}, "run_times": {"this_property": ["r²SCAN relaxation in a fixed cell, 7 runs (44 atoms, 72 k-points, spin-polarised): from 2.1 min (4 steps) to 3.0 min (7 steps) on 16 vCPUs (AMD EPYC), summing to 18 min.", "r²SCAN single point with band energies, 3 runs (44 atoms, 72 k-points, bands at 62 k-points, spin-polarised): 2.0 to 2.6 min each on 16 vCPUs (AMD EPYC), summing to 6.7 min.", "Together these used 6.6 vCPU-hours."]}}